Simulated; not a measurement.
{"step": "NiCl* + H* → Ni* + HCl*", "face": "NiAl(110)", "about": "Part of a network of reactions for the thermal atomic layer deposition of NiAl on itself. The slab was cut from the crystal at rev-vdW-DF2's lattice (a = 2.881 Å), and is 6.2 Å thick, with its lowest 50% of atoms held and Al and Ni outermost. In rev-vdW-DF2 it had the lowest surface energy of 8 endings of 5 low-index faces that aren't polar, each in its smallest cell, at chemical potentials midway between those of the film's equilibria with its two neighbouring solids. In rev-vdW-DF2's tests of this slab with Cl, CO and an adatom, a finer k-mesh than the energies' moved an energy of adsorption by up to 0.02 eV (1.2%), a wider cell (where the site was the same) by 0.01 eV (1.1%), and more held layers by 0.04 eV (2.9%), where the percentages are of those energies' mean size.", "method": "Plane-wave PAW DFT in our DFT code. rev-vdW-DF2 made the structures and vibrations, from starts that learned potentials proposed, and r²SCAN+rVV10, optB88-vdW and RPBE are single points on those structures. optB88-vdW is close kin to rev-vdW-DF2, so their agreement shows little, and RPBE has no dispersion, so it binds large fragments too weakly. A star marks what is adsorbed. Each fragment is alone in its cell on a clean face, where a film that grows is crowded and rough. Energies are electronic, with no zero-point energy unless they say so. The slab is Al32Ni32, with its lowest 32 atoms held, in a cell of 0.94 nm² by 22.5 Å, with a dipole correction. Its k-mesh is 2×2 shifted for structures and 3×3 for energies, which are extrapolated from a Gaussian smearing of 0.2 eV. Each energy had a search for lower electronic states. rev-vdW-DF2's also tested for a magnet, and the other methods have spin only where it found one. Wavenumbers are with the slab held still, so by the reduced mass the stretch of a bond to one of its atoms is too low, by up to about half where that atom is much the lighter. Reactants and products are each at their lowest found, and apart, from runs that aren't among those timed here. Atoms count as bonded within 1.22 times the sum of their covalent radii plus 0.1 Å, and hollows of different stacking aren't told apart.", "search": "The learned potential PET-MAD began 36 scans and 80 guesses with the bonds half made, and refined the lowest, which it also tried at 24 other places. Another learned potential climbed from 32 copies of the lowest tops. DFT tried 2 of the lowest paths, and a lower one may exist. Moves between sites and conformers are taken to be faster than the step. One calculator jumped between all these structures, which is the likely cause of any warning on its trajectory's energy.", "known_errors": ["Against 15 barriers of small molecules on Ru, Rh, Ir and NiAl, derived from measurements (three are those of functionals that match molecular beams, one of them RPBE), the mean absolute error was 0.41 eV (46% of the mean size) in rev-vdW-DF2, 0.50 (55%) in r²SCAN+rVV10, 0.35 (39%) in optB88-vdW and 0.16 (18%) in RPBE. On average rev-vdW-DF2 put the 7 from the gas 0.56 eV (77%) too low, the 5 splittings on the surface 0.29 eV (31%) too low and the 3 recombinations 0.28 eV (22%) too high. In rev-vdW-DF2, 29 differences between them of over 0.2 eV (0.87 on average) were 58% off, and 86% had the right sign. So rev-vdW-DF2 missed our pass mark (0.2 eV and 25%, with differences under 50% off and 85% right in sign). RPBE met it. Trends between faces are barely tested. No measured case had a halogen, a precursor or a large ligand, or was on Mo or a silicide.", "In all 26 whole reactions that were checked against tabulated enthalpies (of metal halides, carbonyls and RuO₄), all four methods put the way from the gaseous precursor to the film too far uphill, by a mean 1.6 to 1.9 eV a molecule (47% to 57% of the mean size). Their spread doesn't show this error, and how it's shared among the steps is unknown.", "A random 162 steps were searched again on PET-MAD alone, about three times as hard and from another seed. In rev-vdW-DF2 its top was over 0.1 eV lower (about 14% of a typical barrier) in 24, and that much higher in 11. Only 10 of the lower ones were converged saddles that lead to the products, and those were at most 0.5 eV lower.", "As a test of the program alone, VASP made r²SCAN+rVV10 single points on the same structures for 1099 steps of smaller fragments without spin. Its barriers differed from our DFT code's by a mean 0.004 eV (0.6% of their mean size), and by at most 0.03."], "outcome": "On the lowest proposed path DFT couldn't converge this step's saddle, so the barrier is only an estimate, which may be too high or too low. The top is no stationary point: DFT relaxed it with its reacting coordinates held where PET-MAD's path was highest, and with springs on any other bond within the adsorbate that was about to part. ", "reaction_energy_eV": {"rev-vdW-DF2": 1.52, "r²SCAN+rVV10": 1.8, "optB88-vdW": 1.49, "RPBE": 1.26, "range": "0.54 eV, 36% of their mean size (0.31 eV without RPBE)", "signs": "agree"}, "in_rev-vdW-DF2": {"apart": {"NiCl*": "Ni to 2 Al and 2 Ni; Cl to 1 Al", "H*": "H to 1 Al and 2 Ni", "Ni*": "Ni to 2 Al and 2 Ni", "HCl*": "no bond to the slab"}, "at_the_top": {"bonds_to_the_slab_Å": {"Ni1–Ni(s)": [2.31, 2.31], "Ni1–Al(s)": [2.44, 2.44]}, "own_bonds_Å": {"Cl2–H3": 1.31}, "bader_charge_e": -0.7, "bader_charges_e": {"Ni1": -0.6, "Cl2": -0.34, "H3": 0.25}, "work_function_eV": {"clean": 4.89, "with_it": 5.07}, "d_band_centre_of_the_bonded_atoms_when_clean_eV": -1.53, "largest_move_of_a_slab_atom_Å": 0.24, "wavenumbers_cm-1": "128i 32i 11 60 112 148 191 212 2491", "structure_Å": "Ni1 0.00 0.00 1.43; Cl2 2.41 -2.62 3.45; H3 2.62 -2.83 2.18; Al(s) -1.63 1.15 0.03; Al(s) 1.63 -1.14 0.01; Ni(s) 0.97 1.37 -0.15; Ni(s) -0.97 -1.37 -0.16"}}, "notes": ["In rev-vdW-DF2, r²SCAN+rVV10, optB88-vdW, RPBE the top lies below the reactants or the products, so the barrier is only the rise to the higher of those."], "run_times": ["a search for a fragment's poses with the learned potential PET-MAD (66 atoms): 94 s on 16 vCPUs (AMD EPYC).", "a search for a step's saddles with the learned potential PET-MAD (67 atoms): 3,374 s on 16 vCPUs (AMD EPYC).", "rev-vdW-DF2 search for a saddle and its ends in our DFT code, with the learned potential PET-MAD choosing the steps (67 atoms): 410 s on 16 vCPUs (AMD EPYC).", "rev-vdW-DF2 relaxation of a slab in our DFT code (64 atoms): 23 s on 16 vCPUs (AMD EPYC).", "rev-vdW-DF2 single point on a slab in our DFT code, with a search for lower electronic states, 3 runs (64 to 67 atoms): 11 to 269 s each on 16 vCPUs (AMD EPYC).", "r²SCAN+rVV10 single point on a slab in our DFT code, with a search for lower electronic states, 2 runs (64 to 67 atoms): 71 to 131 s each on 16 vCPUs (AMD EPYC).", "optB88-vdW single point on a slab in our DFT code, with a search for lower electronic states, 2 runs (64 to 67 atoms): 18 to 40 s each on 16 vCPUs (AMD EPYC, Intel Xeon).", "RPBE single point on a slab in our DFT code, with a search for lower electronic states, 2 runs (64 to 67 atoms): 17 to 34 s each on 16 vCPUs (AMD EPYC).", "searches for saddles and their ends with a learned potential, and not DFT (67 atoms): 31 s on one shared H100.", "rev-vdW-DF2 force constants of an adsorbate by finite differences in our DFT code (67 atoms): 247 s on 16 vCPUs (AMD EPYC)."]}